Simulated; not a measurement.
{"formula": "GaAlAs2", "space_group": "P-4m2", "property": "a dopant's or impurity's charge states, levels and formation energy", "of": {"defect": "W on Al's site"}, "series": ["Guests on Al's site in GaAlAs2 (P-4m2)", "W on Al's site in different crystals"], "results": {"r²SCAN": {"method": {"name": "r²SCAN supercell at one k-point, searched from several starting structures in PBEsol, corrected for its size, and set against HSE06's band edges, with the energies of the states that are stable or nearly so from a larger supercell of 96 atoms at four k-points", "program": "VASP 6.6.1 for the supercells and the alignment of the band edges, and our DFT code for the host's permittivities, gap in HSE06 and competing phases, with our own scripts for the search, the relaxations and the size correction", "known_error": "As it's run here, against 33 measured levels of 4d and 5d metals on a site (21 in Si or Ge), this method was 0.18 eV off on average, or 14% of the gap (35% at worst), and mostly too high, where guessing mid-gap is 26% off. Any that it didn't find in the gap (5) count as at its edge. That passed our mark. The tests of the method as it's run here weren't blind: the calculation, and our rules for which values count, were refined after results on those cases had been seen, though nothing was fitted to them. Formation energies were checked only for 8 interstitial 3d metals in Si, and were 0.43 eV (16%) from measured ones on average, and mostly too low.", "formation_energies": "They are VASP's, all lowered by 0.06 eV, which is our DFT code's difference from it on single points at a charge of +1, each with its own elements. That is because VASP's PAW files here are lighter."}, "values": {"host_band_gap_in_HSE06_eV": 1.85, "stable_charges": [1, 0, -1], "transition_levels": [{"charges": "+1/0", "above_valence_band_eV": 1.1, "below_conduction_band_eV": 0.75}, {"charges": "0/-1", "above_valence_band_eV": 1.63, "below_conduction_band_eV": 0.22}], "formation_energy_with_fermi_level_at_valence_band_top_eV": {"+2": 1.91, "+1": 1.76, "0": 2.86, "-1": 4.49, "-2": 6.89}, "formation_energy_with_fermi_level_in_mid_gap_eV": 2.68, "growth_for_these_energies": {"favours_the_defect": "most", "chemical_potentials_from_elements_at_0_K_eV": {"W": 0.0, "Al": -1.09}, "in_equilibrium_with": ["elemental W", "solid W₂As₃ from the Materials Project", "solid AlAs from the Materials Project"]}, "unpaired_electrons": {"+1": 2, "0": 1, "-1": 0}, "capture_of_a_carrier": {"check_of_the_relaxation_energy": {"method": "r²SCAN in VASP, on its own structures, corrected for each cell's size", "in_the_first_supercell_at_one_k_point_eV": 0.07, "in_96_atoms_with_four_k_points_eV": 0.08}, "charge_before": 0, "captures": "hole", "zero_phonon_line_eV": 1.1, "relaxation_energy_eV": 0.07, "mean_phonon_energy_meV": null, "huang_rhys_factor": null, "classical_barrier_to_nonradiative_capture_eV": null, "emission_peak_if_radiative_eV": 1.03, "emission_width_at_300_K_eV": 0.14}}, "bader_charges": {"method": "Bader's partition of r²SCAN's density in our DFT code, on VASP's structures and spins, in units of e. They are usually much smaller than formal charges.", "by_the_cell's_charge": {"+1": {"guest": 1.0, "atom_that_it_replaces": 2.11, "nearest_neighbours": [{"element": "As", "count": 4, "mean_charge": -1.07, "in_the_perfect_crystal": -1.45}]}, "0": {"guest": 0.88, "atom_that_it_replaces": 2.11, "nearest_neighbours": [{"element": "As", "count": 4, "mean_charge": -1.09, "in_the_perfect_crystal": -1.45}]}, "−1": {"guest": 0.76, "atom_that_it_replaces": 2.11, "nearest_neighbours": [{"element": "As", "count": 4, "mean_charge": -1.11, "in_the_perfect_crystal": -1.45}]}}}, "second_code": {"method": "Our DFT code repeated the stable states in r²SCAN as single points on VASP's structures and spins, with its own PAW files and its own energies of the elements. It then searched each for a lower electronic state, with the spin free and the atoms held. The structures, the band edges, any change in a larger supercell and any hydrogen-like estimate are taken from the first calculation, so those aren't checked.", "levels_above_valence_band": {"(+1/0)": {"VASP_eV": 1.1, "dft_eV": 1.12, "difference_as_percent_of_the_gap": 1.2}, "(0/−1)": {"VASP_eV": 1.63, "dft_eV": 1.65, "difference_as_percent_of_the_gap": 1.1}}, "formation_energy_from_the_elements_in_mid_gap": {"VASP_eV": 3.83, "dft_eV": 3.77, "difference_as_percent": -1.5}, "search_by_charge": {"+1": "It found no state more than 0.05 eV lower.", "0": "It found no state more than 0.05 eV lower.", "−1": "It found no state more than 0.05 eV lower."}}, "g0w0": {"method": "Our DFT code ran G₀W₀ from r²SCAN, without spin–orbit coupling, on the host's own cell, with a k-mesh of 4×4×3, and on the defect's closed shells, with the supercell's 48 sites and one k-point. A closed shell's quasiparticle gives the level with the atoms held, and our own code corrects that for the cell's size, taking its charge as a point. VASP's energy of the relaxation that follows is added where an electron leaves, and subtracted where one arrives. A level that takes several electrons at once is the mean of its steps. These levels weren't converged in the cell's size or checked against measurements, and a d or f level can depend strongly on the functional from which G₀W₀ starts.", "host's_gap_eV": 2.04, "levels": {"(0/−1)": {"r²SCAN's_level_as_percent_of_HSE06's_gap": 88, "G₀W₀'s_level_above_its_valence_band_eV": 1.77, "as_percent_of_its_gap": 87, "steps": [{"from_charge": -1, "to_charge": 0, "G₀W₀'s_level_with_the_atoms_held_eV": 1.71, "r²SCAN's_relaxation_energy_eV": 0.06}]}}}}, "HSE06": {"method": {"name": "HSE06 supercell at one k-point, with the atoms relaxed from where r²SCAN left them after a search in PBEsol, and corrected for its size, with r²SCAN's changes of energy in a larger supercell of 96 atoms at four k-points", "program": "Our DFT code, after the semilocal runs in VASP 6.6.1, with our own scripts for the search, the relaxations and the size correction", "known_error": "As it's run here, against 33 measured levels of 4d and 5d metals on a site (21 in Si or Ge), this method was 0.12 eV off on average, or 10% of the gap (32% at worst), and mostly too high, where guessing mid-gap is 26% off. Any that it didn't find in the gap (6) count as at its edge. That passed our mark. The tests of the method as it's run here weren't blind: the calculation, and our rules for which values count, were refined after results on those cases had been seen, though nothing was fitted to them."}, "values": {"host_band_gap_eV": 1.85, "stable_charges": [1, 0, -1], "transition_levels": [{"charges": "+1/0", "above_valence_band_eV": 1.09, "below_conduction_band_eV": 0.75}, {"charges": "0/-1", "above_valence_band_eV": 1.68, "below_conduction_band_eV": 0.16}], "capture_of_a_carrier": {"check_of_the_relaxation_energy": {"method": "r²SCAN in VASP, on its own structures, corrected for each cell's size", "in_the_first_supercell_at_one_k_point_eV": 0.07, "in_96_atoms_with_four_k_points_eV": 0.08}, "charge_before": 0, "captures": "hole", "zero_phonon_line_eV": 1.09, "relaxation_energy_eV": 0.08, "mean_phonon_energy_meV": null, "huang_rhys_factor": null, "classical_barrier_to_nonradiative_capture_eV": null, "emission_peak_if_radiative_eV": 1.02, "emission_width_at_300_K_eV": 0.15}}}, "DD-RSH-CAM": {"method": {"name": "DD-RSH-CAM supercell at one k-point, with the atoms relaxed from where r²SCAN left them after a search in PBEsol, and corrected for its size, with r²SCAN's changes of energy in a larger supercell of 96 atoms at four k-points", "program": "Our DFT code, after the semilocal runs in VASP 6.6.1, with our own scripts for the search, the relaxations and the size correction", "known_error": "As it's run here, against 31 measured levels of 4d and 5d metals on a site (21 in Si or Ge), this method was 0.17 eV off on average, or 13% of the gap (32% at worst), and mostly too high, where guessing mid-gap is 25% off. Any that it didn't find in the gap (6) count as at its edge. That passed our mark. It gave no value for 2 more. The tests of the method as it's run here weren't blind: the calculation, and our rules for which values count, were refined after results on those cases had been seen, though nothing was fitted to them."}, "values": {"host_band_gap_eV": 2.01, "stable_charges": [1, 0, -1], "transition_levels": [{"charges": "+1/0", "above_valence_band_eV": 1.18, "below_conduction_band_eV": 0.83}, {"charges": "0/-1", "above_valence_band_eV": 1.72, "below_conduction_band_eV": 0.3}], "capture_of_a_carrier": {"check_of_the_relaxation_energy": {"method": "r²SCAN in VASP, on its own structures, corrected for each cell's size", "in_the_first_supercell_at_one_k_point_eV": 0.07, "in_96_atoms_with_four_k_points_eV": 0.08}, "charge_before": 0, "captures": "hole", "zero_phonon_line_eV": 1.18, "relaxation_energy_eV": 0.09, "mean_phonon_energy_meV": null, "huang_rhys_factor": null, "classical_barrier_to_nonradiative_capture_eV": null, "emission_peak_if_radiative_eV": 1.09, "emission_width_at_300_K_eV": 0.16}}}}, "formation_energy_from_the_elements_in_mid_gap": {"about": "The guest comes from its element at 0 K, and any atom that it replaces returns to its own, so no compound limits their chemical potentials. The Fermi level is in the middle of HSE06's gap, and each method has its own lowest charge there. The elements have r²SCAN's structures and magnetic orders in each method, but for weak moments and moves worth under 0.05 eV, and any change that r²SCAN found in a larger supercell is added in each. Unless it's noted otherwise, the r²SCAN and rev-vdW-DF2 values are VASP's, shifted by our DFT code's difference from it on single points in r²SCAN. The HSE06 value comes from the same code and supercells as its levels, with no dispersion forces. The rev-vdW-DF2 value comes from single points in VASP on r²SCAN's structures and spins, at each charge within 0.5 eV of the lowest in r²SCAN. HSE06's and rev-vdW-DF2's formation energies haven't been checked against measurements. HSE06's value rests on elemental W, and a hybrid is poorly suited to a metal with partly filled d bands.", "r²SCAN": {"program": "VASP, shifted towards our DFT code", "charge": 1, "energy_eV": 3.77}, "HSE06": {"program": "our DFT code", "charge": 1, "energy_eV": 3.95, "by_charge_with_fermi_level_at_valence_band_top_eV": {"+1": 3.03, "0": 4.12, "−1": 5.81}}, "rev-vdW-DF2": {"program": "VASP, shifted towards our DFT code", "charge": 1, "energy_eV": 3.95}, "agreement": {"on_the_sign": "they agree", "spread_eV": 0.18, "spread_as_percent_of_the_mean_size": 5}}, "explaining_quantities": {"about": "These are for the first supercell, and the charges that came out stable, except those whose energy is only an estimate. Each functional relaxes from the last one's structure, and stops once it's predicted to gain under 8 meV more (16 in r²SCAN, after its first step), so distances may be a few hundredths of an Å off its own minimum, or still the last one's. One k-point can split bonds that should be equal, by as much as 6% for a soft centre in a narrow gap, and so a splitting of that size doesn't show a real distortion. A guest's move off its site may be false too. Orbitals are Kohn–Sham ones at the supercell's one k-point, which misses the band edges, and count from that functional's own valence-band top with no correction for the cell's charge, so they aren't transition levels. The nearest atoms needn't all be bonded.", "host_band_edges_on_r²SCAN's_structure_with_the_mean_potentials_aligned": {"r²SCAN": {"valence_band_top_eV": 0.0, "conduction_band_bottom_eV": 1.45}, "HSE06": {"valence_band_top_eV": -0.2, "conduction_band_bottom_eV": 1.65}}, "host_static_permittivity_in_r²SCAN_principal_values": [11.8, 11.8, 11.8], "r²SCAN": {"moments_and_shares": "within VASP's atomic spheres", "nearest_atoms_of_the_replaced_atom_Å": {"As": [2.45, 2.45, 2.46, 2.45]}, "by_charge": {"+1": {"nearest_atoms_Å": {"As": [2.47, 2.47, 2.47, 2.47]}, "guest_off_its_site_Å": 0.02, "largest_move_of_a_host_atom_Å": 0.06, "the_cell's_moment_μB": 2, "moment_on_the_guest_μB": 1.58, "highest_filled_orbital": {"eV": -0.1, "percent_on_the_guest": 51}, "lowest_empty_orbital": {"eV": 1.18, "percent_on_the_guest": 66}}, "0": {"nearest_atoms_Å": {"As": [2.45, 2.45, 2.45, 2.46]}, "guest_off_its_site_Å": 0.02, "largest_move_of_a_host_atom_Å": 0.03, "the_cell's_moment_μB": 1, "moment_on_the_guest_μB": 0.82, "highest_filled_orbital": {"eV": 0.95, "percent_on_the_guest": 67}, "lowest_empty_orbital": {"eV": 1.45, "percent_on_the_guest": 70}}, "-1": {"nearest_atoms_Å": {"As": [2.43, 2.44, 2.44, 2.44]}, "guest_off_its_site_Å": 0.01, "largest_move_of_a_host_atom_Å": 0.03, "the_cell's_moment_μB": 0, "highest_filled_orbital": {"eV": 1.18, "percent_on_the_guest": 72}, "lowest_empty_orbital": {"eV": 1.95, "percent_on_the_guest": 41}}}}, "HSE06": {"moments_and_shares": "Hirshfeld's and Voronoi's, in our DFT code", "nearest_atoms_of_the_replaced_atom_Å": {"As": [2.45, 2.45, 2.46, 2.45]}, "by_charge": {"+1": {"no_atom_moved_in_this_functional": true, "nearest_atoms_Å": {"As": [2.47, 2.47, 2.47, 2.47]}, "guest_off_its_site_Å": 0.02, "largest_move_of_a_host_atom_Å": 0.06, "the_cell's_moment_μB": 2, "moment_on_the_guest_μB": 1.57, "highest_filled_orbital": {"eV": -0.2, "percent_on_the_guest": 27}, "lowest_empty_orbital": {"eV": 1.66, "percent_on_the_guest": 44}}, "0": {"no_atom_moved_in_this_functional": true, "nearest_atoms_Å": {"As": [2.45, 2.45, 2.45, 2.46]}, "guest_off_its_site_Å": 0.02, "largest_move_of_a_host_atom_Å": 0.03, "the_cell's_moment_μB": 1, "moment_on_the_guest_μB": 0.79, "highest_filled_orbital": {"eV": 0.85, "percent_on_the_guest": 49}, "lowest_empty_orbital": {"eV": 1.97, "percent_on_the_guest": 42}}, "-1": {"nearest_atoms_Å": {"As": [2.42, 2.43, 2.43, 2.44]}, "guest_off_its_site_Å": 0.04, "largest_move_of_a_host_atom_Å": 0.04, "the_cell's_moment_μB": 0, "highest_filled_orbital": {"eV": 1.09, "percent_on_the_guest": 51}, "lowest_empty_orbital": {"eV": 2.33, "percent_on_the_guest": 22}}}}, "DD-RSH-CAM": {"moments_and_shares": "Hirshfeld's and Voronoi's, in our DFT code", "nearest_atoms_of_the_replaced_atom_Å": {"As": [2.45, 2.45, 2.45, 2.45]}, "by_charge": {"+1": {"nearest_atoms_Å": {"As": [2.46, 2.46, 2.46, 2.46]}, "guest_off_its_site_Å": 0.02, "largest_move_of_a_host_atom_Å": 0.04, "the_cell's_moment_μB": 2, "moment_on_the_guest_μB": 1.6, "highest_filled_orbital": {"eV": -0.27, "percent_on_the_guest": 20}, "lowest_empty_orbital": {"eV": 1.78, "percent_on_the_guest": 42}}, "0": {"nearest_atoms_Å": {"As": [2.44, 2.45, 2.45, 2.45]}, "guest_off_its_site_Å": 0.02, "largest_move_of_a_host_atom_Å": 0.03, "the_cell's_moment_μB": 1, "moment_on_the_guest_μB": 0.82, "highest_filled_orbital": {"eV": 0.83, "percent_on_the_guest": 48}, "lowest_empty_orbital": {"eV": 2.04, "percent_on_the_guest": 41}}, "-1": {"nearest_atoms_Å": {"As": [2.42, 2.43, 2.43, 2.44]}, "guest_off_its_site_Å": 0.03, "largest_move_of_a_host_atom_Å": 0.04, "the_cell's_moment_μB": 0, "highest_filled_orbital": {"eV": 1.03, "percent_on_the_guest": 50}, "lowest_empty_orbital": {"eV": 2.42, "percent_on_the_guest": 21}}}}}, "structure": {"host": {"relaxed_in": "r²SCAN", "relaxed_by": "our DFT code", "cell": {"a": 4.014, "c": 5.669}, "sites": [["Ga", "1a", 0, 0, 0], ["Al", "1c", 0.5, 0.5, 0.5], ["As", "2g", 0, 0.5, 0.2507]], "starting_structure": "an ordered model of a disordered alloy, made by putting other elements into a structure from the Materials Project or the Crystallography Open Database and relaxing it with the learned potential PET-OMat"}, "defect_in_r²SCAN": {"supercell_vectors_Å": [[-4.014, -8.028, -5.669], [4.014, -8.028, 5.669], [-8.028, 4.014, 5.669]], "the_16_nearest_atoms_from_the_guest_by_charge_Å": {"+1": [["As", 2.0, -0.01, -1.44], ["As", -2.0, 0.0, -1.44], ["As", -0.01, 2.03, 1.41], ["As", 0.0, -2.03, 1.41], ["Ga", 2.04, 2.0, 2.83], ["Ga", 2.05, -2.0, 2.83], ["Ga", -2.05, 2.0, 2.84], ["Al", 4.03, -0.01, 0.01], ["Al", -4.03, -0.01, 0.01], ["Ga", -2.04, -2.01, 2.84], ["Al", 0.01, 4.04, -0.05], ["Al", 0.0, -4.04, -0.05], ["Ga", 1.99, -2.05, -2.88], ["Ga", 2.01, 2.03, -2.88], ["Ga", -1.99, 2.05, -2.88], ["Ga", -2.0, -2.05, -2.88]], "0": [["As", -1.99, -0.02, -1.42], ["As", 0.01, 2.01, 1.4], ["As", 2.0, -0.01, -1.43], ["As", 0.01, -2.02, 1.4], ["Al", 4.02, -0.01, 0.01], ["Ga", 2.03, 2.0, 2.83], ["Ga", -2.01, 2.01, 2.84], ["Al", -4.02, -0.01, 0.0], ["Al", 0.02, 4.02, -0.04], ["Ga", 2.02, -2.02, 2.83], ["Ga", -1.99, 2.01, -2.87], ["Ga", -2.01, -2.02, 2.84], ["Al", 0.01, -4.03, -0.04], ["Ga", -2.0, -2.03, -2.87], ["Ga", 2.02, 2.0, -2.88], ["Ga", 2.02, -2.02, -2.87]], "-1": [["As", 0.02, 1.99, 1.4], ["As", -1.98, -0.01, -1.41], ["As", 1.99, -0.01, -1.41], ["As", 0.01, -2.0, 1.4], ["Al", -4.0, 0.0, -0.01], ["Ga", -1.98, 2.01, 2.84], ["Al", 0.02, 4.01, -0.01], ["Ga", -1.98, -2.01, 2.85], ["Al", 0.0, -4.01, -0.01], ["Al", 4.01, 0.0, 0.0], ["Ga", -2.0, 2.0, -2.86], ["Ga", 2.01, 2.01, 2.83], ["Ga", 2.0, -2.03, 2.84], ["Ga", -2.0, -2.02, -2.85], ["Ga", 2.03, 1.99, -2.86], ["Ga", 2.02, -2.01, -2.85]]}}}, "notes": {"on all the methods": ["Charges from +3 to −3 were calculated, in a supercell of 48 atoms whose images lie 10.6 Å apart. There, at one mean-value k-point, away from Γ, VASP relaxed 48 defect structures with PBEsol, and then, with r²SCAN, the best at each charge that the defect held. A relaxation stops, often at its first step in the second functional, once it is predicted to gain under 4 meV more in the first or 8 meV in the second (16 after its first step), and that gain is counted. One that runs out of steps may have up to 50 meV left. The size correction (after Kumagai and Oba) uses a static permittivity of 11.8. Of the structures in PBEsol, 16 began from random distortions, at charges of +2, +1, 0 and −1. Where PBEsol left other forms near the best there, the lowest few were relaxed in r²SCAN too. Last, one in PBEsol began from the best structure of a nearby charge. That stage found no clearly lower state that is counted.", "Only the nearest neighbours are listed, so longer bonds may be left out.", "Every value leaves out spin–orbit coupling, which in r²SCAN narrows the host's gap by 0.10 eV (7%). It is strong in the 5d shell of W, so any level or spin that involves that shell is less sure.", "The host was relaxed with its symmetry kept. On a coarser k-mesh that both codes took, VASP's gap with the supercell's PAW files differs from our DFT code's in HSE06 by −0.003 eV (−0.2%), and in DD-RSH-CAM by −0.003 eV (−0.2%).", "DD-RSH-CAM's share of exact exchange comes from the electronic permittivity in r²SCAN, and wasn't made self-consistent. Fitted to the screening in the random-phase approximation on r²SCAN's bands, its inverse range is 1.20 Å⁻¹.", "The search can still miss a lower structure. In 91 settled defects of a random sample, twelve further random starting structures at each charge that they held lowered the least energy at some Fermi level by over 0.1 eV in 11, in r²SCAN's first supercell. The median of those falls was 0.4 eV (17% of the gap), and the largest 1.9 eV. Counting unstable charges too, 27 of 424 states fell by over 0.1 eV. This record's values include no such further random structures.", "To scale any error here, 0.1 eV is 5.4% of this crystal's gap in HSE06. The tests and other runs of ours that the methods' notes cite mostly used earlier builds of the programs."], "on r²SCAN": ["Aligned by the mean electrostatic potential, HSE06's valence-band top lies 0.20 eV below r²SCAN's, and its conduction-band bottom 0.19 eV above r²SCAN's, whose gap is 1.45 eV with the supercell's settings. Unless it is said below, a deep level stays put while those edges move, so its depth changes by that edge's shift.", "With r²SCAN, VASP also relaxed the states that are stable or nearly so in a larger supercell, of 96 atoms whose images lie 13.9 Å apart, and corrected them likewise. That changed their energies by +0.10 eV at +2, +0.10 eV at +1, +0.08 eV at 0 and +0.09 eV at −1. In that cell they and the perfect crystal were last relaxed with four k-points in place of one, which by itself changed their energies by up to 0.10 eV. The results include those changes, while the structures and the relaxation that follows a capture are the first cell's. Any other charge takes the change of the nearest one that was repeated. Counting from the valence-band top, the first cell alone gave (+1/0) at 1.11 eV; (0/−1) at 1.63 eV.", "At a charge of +1, with two unpaired electrons and 83% of the atoms' spin on one W, it has 4 As at 2.47 Å, where Al had 4 As at 2.45 Å. At a charge of 0, with one unpaired electron and 85% of the atoms' spin on one W, it has 4 As at 2.45 Å, where Al had 4 As at 2.45 Å. At a charge of −1, it has 4 As at 2.44 Å, where Al had 4 As at 2.45 Å.", "These energies put the crystal 4 meV per atom above its competing phases of other formulas, which is within the functional's error, so it is taken as level with them, which narrows the chemical potentials' range or fixes them.", "At a charge of 0 the defect can capture a hole from the valence-band top, which frees 1.10 eV. The atoms then move, by 1.0 amu^½ Å in mass-weighted distance, and give 0.07 eV to phonons, so the emission peaks at 1.03 eV. Of that relaxation, 0.04 eV is the correction for the cell's size, mostly for the ions' polarisation beyond it. The motion and its forces are only those within the cell. They relax too little within the cell for the phonons' energy to be told from noise, but by a classical estimate the band is 0.14 eV wide at half its height at 300 K. As it came, that energy is 29 meV, for a Huang–Rhys factor of 2.4, which is only for information. The two states' parabolas cross 3.7 eV up, which is the classical barrier to capture without light. Any error in HSE06's gap passes into these energies. This isn't the light of a transition within W's own d or f shells, which wasn't calculated. With so little relaxation the barrier can't be told from noise either. In our tests of an earlier version of this method in GaN, emission peaks were 0.15 to 0.9 eV too low, or 4 to 26% of its gap.", "Where W has a partly filled d or f shell, its levels are less sure, since r²SCAN misplaces such a shell.", "With the Fermi level at the valence-band top, the formation energy is 9.63 eV at a charge of −3. By these runs that charge is never stable, and in a larger cell the defect may not keep it.", "The chemical potentials rest on energies at 0 K in r²SCAN, by our DFT code, of the elements, the host and any competing phases, each relaxed within its symmetry and searched for lower magnetic states in small cells. Those phases were picked from lists of known and predicted crystals by earlier calculations and learned potentials' estimates, so one may have been missed. Unmeasured cells that seem to be only the host with a little of the guest weren't counted."], "on HSE06": ["Our DFT code then relaxed the perfect cell and nine of the defect's structures in HSE06, on the same lattice. The perfect cell's atoms hardly moved. The valence-band top and the gap of 1.85 eV are HSE06's by our DFT code for the crystal's own cell, whose atoms were relaxed likewise, but on a k-mesh and with its symmetry kept. That hardly changed the gap.", "At each structure's end our DFT code searched for a lower electronic state, with the net spin free. The atoms were held in that search, so it can miss a state that is lower only once they have moved. For the states that count it found none more than 0.03 eV lower.", "With r²SCAN, VASP also relaxed the states that are stable or nearly so in a larger supercell, of 96 atoms whose images lie 13.9 Å apart, and corrected them likewise. That changed their energies by +0.10 eV at +2, +0.10 eV at +1, +0.08 eV at 0 and +0.09 eV at −1. In that cell they and the perfect crystal were last relaxed with four k-points in place of one, which by itself changed their energies by up to 0.10 eV. HSE06 wasn't run in that cell, and its energies at those charges are given the same changes. Any other charge takes the change of the nearest one that was repeated.", "As the Fermi level rises through the gap, the defect's charge goes from +1 to 0, then −1. (+1/0) lies 1.09 eV above the valence-band top and 0.75 eV below the conduction-band bottom. (0/−1) lies 1.68 eV above the valence-band top and 0.16 eV below the conduction-band bottom.", "Counting from the valence-band top, the study from r²SCAN's energies, in the same gap, has (+1/0) at 1.10 eV; (0/−1) at 1.63 eV.", "At a charge of +1, with two unpaired electrons and 78% of the atoms' spin on one W, it has 4 As at 2.47 Å, where Al had 4 As at 2.45 Å. At a charge of 0, with one unpaired electron and 80% of the atoms' spin on one W, it has 4 As at 2.45 Å, where Al had 4 As at 2.45 Å. At a charge of −1, it has 4 As at 2.43 Å, where Al had 4 As at 2.45 Å.", "The defect's own relaxation in HSE06 gained 0.01 eV at +3, 0.00 eV at +2, 0.00 eV at +1, 0.00 eV at 0, 0.01 eV at −1, 0.01 eV at −2 and 0.02 eV at −3.", "At a charge of 0 the defect can capture a hole from the valence-band top, which frees 1.09 eV. The atoms then move, by 1.0 amu^½ Å in mass-weighted distance, and give 0.08 eV to phonons, so the emission peaks at 1.02 eV. Of that relaxation, 0.04 eV is the correction for the cell's size, mostly for the ions' polarisation beyond it. The motion and its forces are only those within the cell. They relax too little within the cell for the phonons' energy to be told from noise, but by a classical estimate the band is 0.15 eV wide at half its height at 300 K. As it came, that energy is 28 meV, for a Huang–Rhys factor of 2.7, which is only for information. The two states' parabolas cross 3.4 eV up, which is the classical barrier to capture without light. Any error in HSE06's gap passes into these energies. This isn't the light of a transition within W's own d or f shells, which wasn't calculated. With so little relaxation the barrier can't be told from noise either. This hybrid's light, as it's calculated here, wasn't checked against measurement.", "Where W has a partly filled d or f shell, its levels are less sure, since its starting structures and spins come from semilocal functionals, and a hybrid too can misplace such a shell."], "on DD-RSH-CAM": ["Our DFT code then relaxed the perfect cell and nine of the defect's structures in DD-RSH-CAM, on the same lattice. The perfect cell's atoms moved by up to 0.01 Å, which gained 0.01 eV, and the defect's structures were given the same moves beforehand. The valence-band top and the gap of 2.01 eV are DD-RSH-CAM's by our DFT code for the crystal's own cell, whose atoms were relaxed likewise, but on a k-mesh and with its symmetry kept. That narrowed the gap by 0.01 eV. DD-RSH-CAM's share of exact exchange falls from 100% at short range to 10% at long range, which is the inverse of the crystal's electronic permittivity, and is half way between at 0.4 Å.", "At each structure's end our DFT code searched for a lower electronic state, with the net spin free. The atoms were held in that search, so it can miss a state that is lower only once they have moved. For the states that count it found none more than 0.03 eV lower.", "With r²SCAN, VASP also relaxed the states that are stable or nearly so in a larger supercell, of 96 atoms whose images lie 13.9 Å apart, and corrected them likewise. That changed their energies by +0.10 eV at +2, +0.10 eV at +1, +0.08 eV at 0 and +0.09 eV at −1. In that cell they and the perfect crystal were last relaxed with four k-points in place of one, which by itself changed their energies by up to 0.10 eV. DD-RSH-CAM wasn't run in that cell, and its energies at those charges are given the same changes. Any other charge takes the change of the nearest one that was repeated.", "As the Fermi level rises through the gap, the defect's charge goes from +1 to 0, then −1. (+1/0) lies 1.18 eV above the valence-band top and 0.83 eV below the conduction-band bottom. (0/−1) lies 1.72 eV above the valence-band top and 0.30 eV below the conduction-band bottom.", "Counting from the valence-band top, the study from r²SCAN's energies, in HSE06's gap of 1.8 eV, has (+1/0) at 1.10 eV; (0/−1) at 1.63 eV. That puts (+1/0) 0.75 eV and (0/−1) 0.21 eV below HSE06's conduction-band bottom.", "At a charge of +1, with two unpaired electrons and 80% of the atoms' spin on one W, it has 4 As at 2.46 Å, where Al had 4 As at 2.45 Å. At a charge of 0, with one unpaired electron and 81% of the atoms' spin on one W, it has 4 As at 2.45 Å, where Al had 4 As at 2.45 Å. At a charge of −1, it has 4 As at 2.43 Å, where Al had 4 As at 2.45 Å.", "The defect's own relaxation in DD-RSH-CAM gained 0.01 eV at +3, 0.00 eV at +2, 0.00 eV at +1, 0.00 eV at 0, 0.01 eV at −1, 0.01 eV at −2 and 0.02 eV at −3.", "At a charge of 0 the defect can capture a hole from the valence-band top, which frees 1.18 eV. The atoms then move, by 1.0 amu^½ Å in mass-weighted distance, and give 0.09 eV to phonons, so the emission peaks at 1.09 eV. Of that relaxation, 0.04 eV is the correction for the cell's size, mostly for the ions' polarisation beyond it. The motion and its forces are only those within the cell. They relax too little within the cell for the phonons' energy to be told from noise, but by a classical estimate the band is 0.16 eV wide at half its height at 300 K. As it came, that energy is 29 meV, for a Huang–Rhys factor of 3.3, which is only for information. The two states' parabolas cross 3.2 eV up, which is the classical barrier to capture without light. Any error in DD-RSH-CAM's gap passes into these energies. This isn't the light of a transition within W's own d or f shells, which wasn't calculated. With so little relaxation the barrier can't be told from noise either. This hybrid's light, as it's calculated here, wasn't checked against measurement.", "Where W has a partly filled d or f shell, its levels are less sure, since its starting structures and spins come from semilocal functionals, and a hybrid too can misplace such a shell."]}, "run_times": ["HSE06 single point, with a search for lower states, in our DFT code (48 atoms): 12 s on one H200.", "HSE06 relaxation, with a search for lower states, in our DFT code (48 atoms): 17 s on one H200.", "HSE06 band edges of the host in our DFT code, 2 runs (4 atoms): 5 to 9 s each on 16 vCPUs (AMD EPYC).", "HSE06 relaxation of the host's own cell in our DFT code (4 atoms): 9 s on 8 vCPUs (AMD EPYC).", "HSE06 relaxation, with a search for lower states, in our DFT code, 9 runs (48 atoms): 353 to 1,102 s each on 8 vCPUs (AMD EPYC, Intel Xeon).", "DD-RSH-CAM single point, with a search for lower states, in our DFT code (48 atoms): 21 s on one H200.", "DD-RSH-CAM relaxation, with a search for lower states, in our DFT code (48 atoms): 13 s on one H100.", "DD-RSH-CAM band edges of the host in our DFT code, 2 runs (4 atoms): 5 to 10 s each on 16 vCPUs (AMD EPYC).", "DD-RSH-CAM relaxation of the host's own cell in our DFT code (4 atoms): 11 s on 8 vCPUs (AMD EPYC).", "DD-RSH-CAM relaxation, with a search for lower states, in our DFT code, 9 runs (48 atoms): 310 to 2,489 s each on 8 vCPUs (AMD EPYC, Intel Xeon).", "HSE06 single point, with a search for lower states, in our DFT code (48 atoms): 464 s on 8 vCPUs (Intel Xeon).", "DD-RSH-CAM single point, with a search for lower states, in our DFT code (48 atoms): 253 s on 8 vCPUs (AMD EPYC).", "HSE06 single point of a reference in our DFT code, 2 runs (1 atoms): 9 to 14 s each on 8 vCPUs (AMD EPYC).", "r²SCAN single point, with a search for lower states, in our DFT code, 4 runs (48 atoms): 27 to 149 s each on 8 vCPUs (AMD EPYC, Intel Xeon).", "r²SCAN single point of a reference in our DFT code, 2 runs (1 atoms): 2 to 4 s each on 8 vCPUs (AMD EPYC).", "G₀W₀ of the host in our DFT code (4 atoms): 7 s on 16 vCPUs (AMD EPYC).", "G₀W₀ of a doped supercell in our DFT code (48 atoms): 61 s on 16 vCPUs (AMD EPYC)."]}